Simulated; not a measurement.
{"step": "SiI2OCH(CH3)2* → CH3CH(CH3)O* + SiI2*", "face": "C54-TiSi₂(131)", "about": "Part of a network of reactions for the thermal atomic layer deposition of TiSi2 on itself. The slab was cut from the crystal at rev-vdW-DF2's lattice (a = 4.805, b = 8.267, c = 8.541 Å), and is 7.5 Å thick, with its lowest 50% of atoms held and Si and Ti outermost. In rev-vdW-DF2 its surface energy is 10% above that of the lowest face that was tried, (111), at chemical potentials midway between those of the film's equilibria with its two neighbouring solids. In rev-vdW-DF2's tests of this slab with Cl, CO and an adatom, a finer k-mesh than the energies' moved an energy of adsorption by up to 0.01 eV (0.8%), a wider cell (where the site was the same) by 0.008 eV (0.5%), and more held layers by 0.01 eV (0.7%), where the percentages are of those energies' mean size. By rev-vdW-DF2's static energies this ending would take up more Si even at the film's Si-poor limit, so a lone fragment here binds to a face that would probably be partly covered. The film is taken to be this form of the crystal, though it may grow in another, or be amorphous.", "method": "Plane-wave PAW DFT in our DFT code. rev-vdW-DF2 made the structures and vibrations, from starts that learned potentials proposed, and r²SCAN+rVV10, optB88-vdW and RPBE are single points on those structures. optB88-vdW is close kin to rev-vdW-DF2, so their agreement shows little, and RPBE has no dispersion, so it binds large fragments too weakly. A star marks what is adsorbed. Each fragment is alone in its cell on a clean face, where a film that grows is crowded and rough. Energies are electronic, with no zero-point energy unless they say so. The slab is Ti24Si48, with its lowest 36 atoms held, in a cell of 1.11 nm² by 25 Å, with a dipole correction. Its k-mesh is 2×2 shifted for structures and 3×3 shifted for energies, which are extrapolated from a Gaussian smearing of 0.2 eV. Each energy had a search for lower electronic states. rev-vdW-DF2's also tested for a magnet, and the other methods have spin only where it found one. Wavenumbers are with the slab held still, so by the reduced mass the stretch of a bond to one of its atoms is too low, by up to about half where that atom is much the lighter. Reactants and products are each at their lowest found, and apart, from runs that aren't among those timed here. Atoms count as bonded within 1.22 times the sum of their covalent radii plus 0.1 Å, and hollows of different stacking aren't told apart.", "search": "The learned potential PET-MAD began 18 scans and 40 guesses with the bonds half made, and refined the lowest, which it also tried at 24 other places. Another learned potential climbed from 32 copies of the lowest tops. DFT tried 2 of the lowest paths, and a lower one may exist. Moves between sites and conformers are taken to be faster than the step. One calculator jumped between all these structures, which is the likely cause of any warning on its trajectory's energy.", "known_errors": ["Against 15 barriers of small molecules on Ru, Rh, Ir and NiAl, derived from measurements (three are those of functionals that match molecular beams, one of them RPBE), the mean absolute error was 0.41 eV (46% of the mean size) in rev-vdW-DF2, 0.50 (55%) in r²SCAN+rVV10, 0.35 (39%) in optB88-vdW and 0.16 (18%) in RPBE. On average rev-vdW-DF2 put the 7 from the gas 0.56 eV (77%) too low, the 5 splittings on the surface 0.29 eV (31%) too low and the 3 recombinations 0.28 eV (22%) too high. In rev-vdW-DF2, 29 differences between them of over 0.2 eV (0.87 on average) were 58% off, and 86% had the right sign. So rev-vdW-DF2 missed our pass mark (0.2 eV and 25%, with differences under 50% off and 85% right in sign). RPBE met it. Trends between faces are barely tested. No measured case had a halogen, a precursor or a large ligand, or was on Mo or a silicide.", "A random 162 steps were searched again on PET-MAD alone, about three times as hard and from another seed. In rev-vdW-DF2 its top was over 0.1 eV lower (about 14% of a typical barrier) in 24, and that much higher in 11. Only 10 of the lower ones were converged saddles that lead to the products, and those were at most 0.5 eV lower.", "As a test of the program alone, VASP made r²SCAN+rVV10 single points on the same structures for 1099 steps of smaller fragments without spin. Its barriers differed from our DFT code's by a mean 0.004 eV (0.6% of their mean size), and by at most 0.03."], "outcome": "The top is a saddle that was converged on DFT's forces, with a negative curvature along its mode. DFT relaxations from its two sides gave the structures before and after it. Those could stop at 0.05 eV/Å, so either may be a shelf and no true minimum.", "top_above_the_reactants_eV": {"rev-vdW-DF2": 0.49, "r²SCAN+rVV10": 0.62, "optB88-vdW": 0.5, "RPBE": 0.46, "range": "0.16 eV, 31% of their mean size (0.13 eV without RPBE)"}, "reaction_energy_eV": {"rev-vdW-DF2": -0.11, "r²SCAN+rVV10": -0.09, "optB88-vdW": -0.13, "RPBE": -0.46, "range": "0.37 eV, 187% of their mean size (0.04 eV without RPBE)", "signs": "agree"}, "rates": {"about": "By transition-state theory, at kT/h over the highest in free energy of the top and the two sides, with no tunnelling, diffusion or count of equivalent paths. Where two fragments meet, a constant is per site, and is to be multiplied by both coverages. The adsorbate's atoms vibrate harmonically on a rigid slab, with imaginary modes and those under 50 cm⁻¹ raised to that, which understates the entropy of what is loosely bound.", "°C": [200, 300, 400], "forward": {"rev-vdW-DF2_zero_point_change_to_the_top_eV": -0.03, "rev-vdW-DF2_prefactor_over_the_top_at_300_°C_per_s": "6.9e+12", "log10_rate_constant_per_s": {"rev-vdW-DF2": [7.9, 8.8, 9.4], "r²SCAN+rVV10": [6.5, 7.6, 8.4], "optB88-vdW": [7.7, 8.7, 9.3], "RPBE": [8.2, 9.0, 9.6], "range": [1.7, 1.4, 1.2], "range_without_RPBE": [1.4, 1.2, 1.0]}}, "backward": {"rev-vdW-DF2_zero_point_change_to_the_top_eV": -0.02, "rev-vdW-DF2_prefactor_over_the_top_at_300_°C_per_s": "1.4e+12", "log10_rate_constant_per_s": {"rev-vdW-DF2": [5.9, 7.0, 7.8], "r²SCAN+rVV10": [4.7, 6.0, 6.9], "optB88-vdW": [5.5, 6.7, 7.5], "RPBE": [2.6, 4.2, 5.4], "range": [3.3, 2.8, 2.4], "range_without_RPBE": [1.2, 1.0, 0.9]}}}, "in_rev-vdW-DF2": {"apart": {"SiI2OCH(CH3)2*": "O to 1 Ti; Si to 2 Ti; I to 1 Ti", "CH3CH(CH3)O*": "O to 1 Ti", "SiI2*": "Si to 1 Si and 1 Ti; I to 1 Ti"}, "along_the_path": {"before": {"eV_against_the_top_on_the_structures_mesh": -0.49, "parting_O11–Si12_Å": 1.75, "bonded": "O to 1 Ti; Si to 2 Ti; I to 1 Ti"}, "top": {"eV_against_the_top_on_the_structures_mesh": 0.0, "parting_O11–Si12_Å": 2.51, "bonded": "O to 1 Ti; Si to 1 Si and 2 Ti; I to 1 Ti"}, "after": {"eV_against_the_top_on_the_structures_mesh": -0.75, "parting_O11–Si12_Å": 4.31, "bonded": "O to 1 Ti; Si to 2 Si and 1 Ti; I to 1 Ti"}}, "at_the_top": {"bonds_to_the_slab_Å": {"O11–Ti(s)": [1.88], "Si12–Ti(s)": [2.49, 2.98], "Si12–Si(s)": [2.81], "I13–Ti(s)": [2.86]}, "own_bonds_Å": {"C1–C5": 1.52, "C5–C7": 1.52, "C5–O11": 1.45, "Si12–I13": 2.73, "Si12–I14": 2.52}, "bader_charge_e": -0.86, "bader_charges_e": {"C1": 0.02, "C5": 0.47, "C7": 0.03, "O11": -1.1, "Si12": 0.54, "I13": -0.4, "I14": -0.42}, "work_function_eV": {"clean": 4.38, "with_it": 4.4}, "d_band_centre_of_the_bonded_atoms_when_clean_eV": 1.04, "largest_move_of_a_slab_atom_Å": 0.22, "wavenumbers_cm-1": "142i 23 34 44 53 62 73 86 98 122 152 178 213 223 249 289 351 398 435 526 822 897 912 913 1074 1116 1142 1298 1309 1343 1365 1417 1418 1438 1447 2880 2930 2948 3005 3009 3020 3040", "structure_Å": "C1 0.00 0.00 3.09; H2 -0.40 0.57 3.95; H3 1.10 0.00 3.15; H4 -0.29 0.52 2.17; C5 -0.53 -1.42 3.12; H6 -1.63 -1.41 2.98; C7 -0.20 -2.10 4.45; H8 0.88 -2.16 4.59; H9 -0.63 -1.50 5.27; H10 -0.62 -3.11 4.51; O11 0.02 -2.17 2.01; Si12 0.14 -4.65 1.71; I13 -2.44 -4.71 2.60; I14 1.38 -5.40 3.76; Ti(s) 0.13 -2.13 0.13; Ti(s) 1.01 -5.05 -0.58; Si(s) -1.05 -6.46 -0.08; Ti(s) -3.52 -5.32 0.02"}}, "notes": ["Past the top further bonds part, to give CH3CH(CH3)O* + SiI* + I*, so the path doesn't end at the equation's products, and any backward rate follows only from detailed balance."], "run_times": ["a search for a fragment's poses with the learned potential PET-MAD (86 atoms): 1,546 s on 16 vCPUs (Intel Xeon).", "a search for a step's saddles with the learned potential PET-MAD (86 atoms): 1,872 s on 16 vCPUs (AMD EPYC).", "rev-vdW-DF2 search for a saddle and its ends in our DFT code, with the learned potential PET-MAD choosing the steps (86 atoms): 1,319 s on 16 vCPUs (Intel Xeon).", "rev-vdW-DF2 relaxation of a slab in our DFT code (72 atoms): 31 s on 16 vCPUs (AMD EPYC).", "rev-vdW-DF2 single point on a slab in our DFT code, with a search for lower electronic states, 3 runs (72 to 86 atoms): 14 to 344 s each on 16 vCPUs (AMD EPYC).", "r²SCAN+rVV10 single point on a slab in our DFT code, with a search for lower electronic states, 2 runs (72 to 86 atoms): 104 to 170 s each on 16 vCPUs (AMD EPYC, Intel Xeon).", "optB88-vdW single point on a slab in our DFT code, with a search for lower electronic states, 2 runs (72 to 86 atoms): 31 to 38 s each on 16 vCPUs (AMD EPYC).", "RPBE single point on a slab in our DFT code, with a search for lower electronic states, 2 runs (72 to 86 atoms): 40 to 70 s each on 16 vCPUs (Intel Xeon).", "searches for saddles and their ends with a learned potential, and not DFT (86 atoms): 37 s on one shared H100.", "rev-vdW-DF2 force constants of an adsorbate by finite differences in our DFT code, 3 runs (86 atoms): 266 to 1,248 s each on 16 vCPUs (AMD EPYC, Intel Xeon)."]}